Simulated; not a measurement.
{"formula": "Sr2Zn2O2TeS", "space_group": "P3m1", "property": "electric field gradients and quadrupole couplings", "method": {"name": "r²SCAN", "program": "dft", "known_error": "In our tests on 74 crystals, 83 quadrupole couplings of various elements lay typically 10% from the measured ones, and within 25% four times in five, though small ones can be far off."}, "notes": ["The gradients are for atoms at rest. Vzz is the tensor's principal value of largest size. A coupling is the size of eQVzz/h, for the isotope's tabulated quadrupole moment Q (Stone, IAEA, INDC(NDS)-0833, 2021). A site's number counts its element's sites in the structure's order.", "Spin–orbit coupling is left out, which can move the gradients at and beside Te. In our tests it moved some heavy elements' by next to nothing, and Bi's in Bi₂Se₃ by over half.", "The remaining notes are on the crystal's structure and ground state.", "The gap of an oxide of Zn, Cd, In or tetravalent Sn in r²SCAN is often half the real one.", "With spin–orbit coupling a gap in r²SCAN is usually too narrow, so it needn't be nearer the real one than the gap without."], "structure": {"cell": {"a": 4.063, "c": 11.906}, "sites": [["Sr", "1a", 0, 0, 0], ["Sr", "1b", "1/3", "2/3", 0.4688], ["Zn", "1c", "2/3", "1/3", 0.2556], ["Zn", "1c", "2/3", "1/3", 0.7865], ["O", "1c", "2/3", "1/3", 0.4139], ["O", "1c", "2/3", "1/3", 0.9453], ["Te", "1a", 0, 0, 0.6895], ["S", "1b", "1/3", "2/3", 0.1912]], "relaxed_in": "r²SCAN", "starting_structure": "a calculated one from the Open Quantum Materials Database"}, "values": {"sites": {"Sr1": {"Vzz_1e21_V_per_m2": 10.7, "asymmetry": 0.0, "isotope": "87Sr", "quadrupole_coupling_size_MHz": 79.1, "highest_NQR_line_MHz": 13.2}, "Sr2": {"Vzz_1e21_V_per_m2": 9.19, "asymmetry": 0.0, "isotope": "87Sr", "quadrupole_coupling_size_MHz": 67.8, "highest_NQR_line_MHz": 11.3}, "Zn1": {"Vzz_1e21_V_per_m2": -7.2, "asymmetry": 0.0, "Vzz_axis": "along c (towards a neighbouring O)", "isotope": "67Zn", "quadrupole_coupling_size_MHz": 21.2, "highest_NQR_line_MHz": 6.37}, "Zn2": {"Vzz_1e21_V_per_m2": -6.76, "asymmetry": 0.0, "Vzz_axis": "along c (towards a neighbouring O)", "isotope": "67Zn", "quadrupole_coupling_size_MHz": 19.9, "highest_NQR_line_MHz": 5.98}, "O1": {"Vzz_1e21_V_per_m2": 5.41, "asymmetry": 0.0, "isotope": "17O", "quadrupole_coupling_size_MHz": 3.35, "highest_NQR_line_MHz": 1.0}, "O2": {"Vzz_1e21_V_per_m2": 5.84, "asymmetry": 0.0, "isotope": "17O", "quadrupole_coupling_size_MHz": 3.62, "highest_NQR_line_MHz": 1.08}, "Te": {"Vzz_1e21_V_per_m2": 1.16, "asymmetry": 0.0}, "S": {"Vzz_1e21_V_per_m2": -7.35, "asymmetry": 0.0, "isotope": "33S", "quadrupole_coupling_size_MHz": 12.3, "highest_NQR_line_MHz": 6.17}}}, "ground_state": {"method": "r²SCAN", "program": "dft", "energy_above_hull_meV_per_atom": 26, "magnetic_order": "none"}, "run_times": {"this_property": ["r²SCAN single point with electric field gradients (8 atoms, 243 k-points): 16 s on 4 vCPUs (AMD EPYC)."]}}